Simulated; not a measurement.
{"formula": "PbBi2Te4", "space_group": "R-3m", "property": "Seebeck coefficient against doping and temperature", "of": {"carriers": "electrons"}, "method": {"name": "Boltzmann equation at a constant relaxation time, on HSE06's bands with spin–orbit coupling, as our own script fitted them to its levels and r²SCAN's", "program": "The DFT code and BoltzTraP2 26.3.1", "known_error": "In our tests on five undoped semimetals at 300 K, it had the wrong sign in two, and missed the measured coefficients by 8 to 79 μV/K, while it gave another, Fe₂VAl, a false gap of about 1 eV. In later tests with the DFT code on ScAs and WSi₂, whose bands overlap by over 1 eV, it had the right signs, and missed their small coefficients by up to 7 μV/K. In our tests on 16 doped crystals with gaps under 1 eV in r²SCAN, it missed 66 measured coefficients by 20 μV/K in the median, and nine in ten by under 70. Our checks add no k-points between the lines that a note describes, so a value can occasionally be off by several times what they show, above all where many bands cross near an edge, as in a supercell."}, "notes": ["Each mass is that of one parabolic band with as many electrons and the same conductivity or Seebeck coefficient. Those are of the electrons alone, and count the undoped crystal's own among them.", "The values without an axis are for grains of all orientations side by side.", "While one sign of carrier conducts, the coefficient depends on how the relaxation time changes with energy, and not on its length. The second set of values has scattering in proportion to the density of states, which in doped crystals missed measurements by more, nearly always falling short, and sometimes had the wrong sign.", "Doping only moves the Fermi level in the static crystal's bands, which is crude at 10²¹ per cm³. Phonon drag and polarons are left out, and whether the crystal can be so doped or so heated isn't calculated.", "The remaining notes are on the crystal's structure and ground state.", "The ground state's two gaps alone don't show whether spin–orbit coupling has inverted the bands.", "Without spin–orbit coupling, the gap in r²SCAN+rVV10 of a compound of Pb, Bi or Po can be far wider than the real one, as it is in PbTe and Bi₂Te₃.", "With spin–orbit coupling a gap in r²SCAN+rVV10 is usually too narrow, unless the bands are inverted, so it needn't be nearer the real one than the gap without."], "caution": "Some of these results are doubtful; see the notes after them.", "values": {"net_doping_per_cm3": [1e+18, 1e+19, 1e+20, 1e+21], "seebeck_coefficient_microvolt_per_K": {"300 K": [-160, -109, -31, null], "600 K": [12, -82, -73, null], "900 K": [36, -3, -111, null]}, "seebeck_coefficient_with_scattering_by_density_of_states_microvolt_per_K": {"300 K": [-191, -49, -3, null], "600 K": [-110, -90, -12, null], "900 K": [-78, -75, -29, null]}, "seebeck_coefficient_by_axis_microvolt_per_K": {"a": {"300 K": [-169, -109, -31, null], "600 K": [-10, -93, -71, null], "900 K": [11, -24, -107, null]}, "c": {"300 K": [67, -85, -63, null], "600 K": [302, 174, -149, null], "900 K": [278, 241, -195, null]}}, "conductivity_over_relaxation_time_1e18_per_ohm_m_s": {"300 K": [0.39, 2.1, 9.5, null], "600 K": [1.9, 2.3, 9.1, null], "900 K": [4.4, 4.5, 9.0, null]}, "conductivity_over_relaxation_time_by_axis_1e18_per_ohm_m_s": {"a": {"300 K": [0.56, 3.0, 14, null], "600 K": [2.6, 3.4, 13, null], "900 K": [5.9, 6.2, 13, null]}, "c": {"300 K": [0.043, 0.16, 0.8, null], "600 K": [0.41, 0.3, 0.89, null], "900 K": [1.2, 1.1, 1.3, null]}}, "undoped_seebeck_coefficient_microvolt_per_K": {"300 K": -47, "600 K": 27, "900 K": 40}, "undoped_seebeck_coefficient_with_scattering_by_density_of_states_microvolt_per_K": {"300 K": -212, "600 K": -111, "900 K": -79}, "undoped_seebeck_coefficient_by_axis_microvolt_per_K": {"a": {"300 K": -66, "600 K": 4, "900 K": 15}, "c": {"300 K": 279, "600 K": 311, "900 K": 281}}, "undoped_conductivity_over_relaxation_time_1e18_per_ohm_m_s": {"300 K": 0.28, "600 K": 1.9, "900 K": 4.4}, "undoped_conductivity_over_relaxation_time_by_axis_1e18_per_ohm_m_s": {"a": {"300 K": 0.39, "600 K": 2.6, "900 K": 5.9}, "c": {"300 K": 0.046, "600 K": 0.43, "900 K": 1.2}}, "undoped_carriers_of_each_sign_per_cm3": {"300 K": 7.4e+17, "600 K": 6.9e+18, "900 K": 2.2e+19}, "fermi_level_above_the_conduction_band_bottom_eV": {"300 K": [-0.01, 0.06, 0.25, null], "600 K": [0.0, 0.04, 0.24, null], "900 K": [0.03, 0.05, 0.21, null]}, "conductivity_mass_in_electron_masses": {"300 K": [0.11, 0.14, 0.3, null], "600 K": [0.17, 0.18, 0.31, null], "900 K": [0.24, 0.25, 0.33, null]}, "seebeck_mass_in_electron_masses": {"300 K": [0.18, 0.19, 0.23, null], "600 K": [0.21, 0.21, 0.28, null], "900 K": [0.26, 0.26, 0.35, null]}, "highest_power_factor_over_relaxation_time_1e10_W_per_m_K2_s": {"300 K": 4.0, "600 K": 21, "900 K": 43}, "doping_at_that_power_factor_per_cm3": {"300 K": 4e+20, "600 K": 5e+20, "900 K": 5e+20}, "seebeck_coefficient_at_that_power_factor_microvolt_per_K": {"300 K": -38, "600 K": -81, "900 K": -111}, "with_a_coefficient_of_at_least_100_microvolt_per_K": {"highest_power_factor_over_relaxation_time_1e10_W_per_m_K2_s": {"300 K": 2.5, "600 K": 4.9}, "doping_at_that_power_factor_per_cm3": {"300 K": 6e+18, "600 K": 4e+19}, "seebeck_coefficient_at_that_power_factor_microvolt_per_K": {"300 K": -134, "600 K": -101}}, "gap_of_these_bands_eV": 0.11}, "structure": {"cell": {"a": 4.445, "c": 42.489}, "sites": [["Pb", "3a", 0, 0, 0], ["Bi", "6c", 0, 0, 0.4267], ["Te", "6c", 0, 0, 0.1329], ["Te", "6c", 0, 0, 0.2876]], "relaxed_in": "r²SCAN+rVV10", "starting_structure": "a calculated one from the Materials Project"}, "ground_state": {"method": "r²SCAN+rVV10", "program": "dft", "energy_above_hull_meV_per_atom": 0, "magnetic_order": "none"}, "notes_on_the_results": {"notes": ["The bands are r²SCAN's, corrected by a fit to HSE06's own levels at 36 k-points. Near the edges the fit misses a point that is left out of it by about 4 meV, on average.", "The bands have a gap of 0.11 eV, against a gap of 0.09 eV in r²SCAN with spin–orbit coupling. A narrow gap or an overlap can change much with the method, and these results with it. HSE06 was made self-consistent on a thin k-mesh, which can widen a narrow gap by about 0.05 eV.", "The sums count the calculated bands' states within 1.2 eV of the band edges, with BoltzTraP2's limit on the Fermi function's argument (fd._FD_XMAX) set to 60. For the second set, our script finds the mean squared velocity at each energy in bins of 0.005 meV, on up to eight randomly shifted k-meshes.", "BoltzTraP2 interpolated the bands from 2,485 k-points that symmetry leaves distinct, and misses further points near the edges by about 1 meV. The crystal's lattice planes lie up to 14.2 Å apart, so each k-point near a band edge was put on a line of 16 across the zone, at right angles to those planes. As a check, the sums were repeated with lines of half as many, and with a Fourier series that is smoother from one line to the next, and on a coarser mesh of the interpolated bands, each time with other random shifts. That changes the given tables of Seebeck coefficients and conductivities by 1% or less, with a coefficient's size taken as at least 86 μV/K and at most 500.", "The undoped crystal's own electrons and holes change the coefficient by 10 μV/K or more up to 10¹⁸ per cm³ at 300 K, up to 10¹⁹ at 600 K and up to 10²⁰ at 900 K, and the second set's often at heavier doping and lower temperature too. Those values, of which some even have their sign reversed, hang on the gap, and on giving electrons and holes the same relaxation time.", "The undoped values hang on the gap, and the coefficient above all on the assumption that electrons and holes have the same relaxation time. At 600 and 900 K the two sets disagree even in its sign, so the bands alone don't settle it.", "A null Seebeck coefficient at one doping is where the Fermi level would lie over 0.5 eV beyond the gap, which wasn't calculated.", "The highest power factor is sought among the dopings of 10¹⁷ to 10²¹ per cm³ that give the coefficient the carriers' own sign, and leave the Fermi level within 0.5 eV of the gap. At 300, 600 and 900 K it is still rising at one of those limits. At 300 and 600 K its coefficient is under 100 μV/K in size, so the carriers' own conduction of heat would leave a poor thermoelectric.", "The remaining notes are on the crystal's structure and ground state.", "Learned potentials relaxed some other structures of this formula and put them higher, and DFT didn't calculate them, so one may still be lower."]}, "run_times": {"this_property": ["r²SCAN single point, 2 runs (7 atoms): 3 s (49 k-points) and 7 s (169 k-points) on 4 vCPUs.", "r²SCAN single point with band energies, 4 runs (7 atoms, 49 k-points): from 5 s to 10 s (both of those: bands at 12 k-points) on 4 vCPUs, summing to 29 s.", "r²SCAN+SOC single point with band energies, 22 runs (7 atoms, 49 k-points): from 7 s (bands at 21 k-points) to 70 s (bands at 125 k-points) on 16 vCPUs, summing to 19 min.", "r²SCAN+SOC single point with band energies (7 atoms, 49 k-points, bands at 4 k-points): 10 s on 4 vCPUs (Intel Xeon 6975P-C).", "Gaussian-process model of a hybrid's correction to the bands, 3 runs: 1 s each on 4 vCPUs (AMD EPYC), summing to 3 s.", "HSE06+SOC single point with band energies, 2 runs (7 atoms, 16 k-points, light settings): 93 s (bands at 18 k-points) and 1.9 min (bands at 14 k-points) on 16 vCPUs (AMD EPYC).", "BoltzTraP2, band interpolation and Boltzmann transport, 4 runs (7 atoms, 7 bands): from 36 s (1,249 irreducible k-points) to 88 s (2,485 irreducible k-points) on 4 vCPUs (AMD EPYC), summing to 4.2 min.", "Together these used 6.3 vCPU-hours."]}}